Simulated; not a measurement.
{"step": "Ru(CH2CHCH)* → Ru* + CH2CHCH*", "face": "Ru(0001)", "about": "Part of a network of reactions for the thermal atomic layer deposition of Ru on itself. The slab was cut from the crystal at rev-vdW-DF2's lattice (a = 2.711, c = 4.276 Å), and is 6.4 Å thick, with its lowest 50% of atoms held. In rev-vdW-DF2's tests of this slab with Cl, CO and an adatom, a finer k-mesh than the energies' moved an energy of adsorption by up to 0.01 eV (0.5%), a wider cell (where the site was the same) by 0.01 eV (0.6%), and more held layers by 0.07 eV (3.3%), where the percentages are of those energies' mean size.", "method": "Plane-wave PAW DFT in our DFT code. rev-vdW-DF2 made the structures and vibrations, from starts that learned potentials proposed, and r²SCAN+rVV10, optB88-vdW and RPBE are single points on those structures. optB88-vdW is close kin to rev-vdW-DF2, so their agreement shows little, and RPBE has no dispersion, so it binds large fragments too weakly. A star marks what is adsorbed. Each fragment is alone in its cell on a clean face, where a film that grows is crowded and rough. Energies are electronic, with no zero-point energy unless they say so. The slab is Ru64, with its lowest 32 atoms held, in a cell of 1.02 nm² by 22.5 Å, with a dipole correction. Its k-mesh is 2×2 shifted for structures and 3×3 shifted for energies, which are extrapolated from a Gaussian smearing of 0.2 eV. Each energy had a search for lower electronic states. rev-vdW-DF2's also tested for a magnet, and the other methods have spin only where it found one. Wavenumbers are with the slab held still, so by the reduced mass the stretch of a bond to one of its atoms is too low, by up to about half where that atom is much the lighter. Reactants and products are each at their lowest found, and apart, from runs that aren't among those timed here. Atoms count as bonded within 1.22 times the sum of their covalent radii plus 0.1 Å, and hollows of different stacking aren't told apart.", "search": "The learned potential PET-MAD began 32 scans, and refined the lowest, which it also tried at 24 other places. Another learned potential climbed from 32 copies of the lowest tops. DFT tried 4 of the lowest paths, and a lower one may exist. Moves between sites and conformers are taken to be faster than the step. One calculator jumped between all these structures, which is the likely cause of any warning on its trajectory's energy.", "known_errors": ["Against 15 barriers of small molecules on Ru, Rh, Ir and NiAl, derived from measurements (three are those of functionals that match molecular beams, one of them RPBE), the mean absolute error was 0.41 eV (46% of the mean size) in rev-vdW-DF2, 0.50 (55%) in r²SCAN+rVV10, 0.35 (39%) in optB88-vdW and 0.16 (18%) in RPBE. On average rev-vdW-DF2 put the 7 from the gas 0.56 eV (77%) too low, the 5 splittings on the surface 0.29 eV (31%) too low and the 3 recombinations 0.28 eV (22%) too high. In rev-vdW-DF2, 29 differences between them of over 0.2 eV (0.87 on average) were 58% off, and 86% had the right sign. So rev-vdW-DF2 missed our pass mark (0.2 eV and 25%, with differences under 50% off and 85% right in sign). RPBE met it. Trends between faces are barely tested. No measured case had a halogen, a precursor or a large ligand, or was on Mo or a silicide.", "In all 26 whole reactions that were checked against tabulated enthalpies (of metal halides, carbonyls and RuO₄), all four methods put the way from the gaseous precursor to the film too far uphill, by a mean 1.6 to 1.9 eV a molecule (47% to 57% of the mean size). Their spread doesn't show this error, and how it's shared among the steps is unknown.", "A random 162 steps were searched again on PET-MAD alone, about three times as hard and from another seed. In rev-vdW-DF2 its top was over 0.1 eV lower (about 14% of a typical barrier) in 24, and that much higher in 11. Only 10 of the lower ones were converged saddles that lead to the products, and those were at most 0.5 eV lower.", "As a test of the program alone, VASP made r²SCAN+rVV10 single points on the same structures for 1099 steps of smaller fragments without spin. Its barriers differed from our DFT code's by a mean 0.004 eV (0.6% of their mean size), and by at most 0.03."], "outcome": "The top is a saddle that was converged on DFT's forces, with a negative curvature along its mode. DFT relaxations from its two sides gave the structures before and after it. Those could stop at 0.05 eV/Å, so either may be a shelf and no true minimum.", "top_above_the_reactants_eV": {"rev-vdW-DF2": 0.24, "r²SCAN+rVV10": 0.3, "optB88-vdW": 0.26, "RPBE": 0.39, "range": "0.15 eV, 50% of their mean size (0.06 eV without RPBE)"}, "reaction_energy_eV": {"rev-vdW-DF2": -0.15, "r²SCAN+rVV10": -0.19, "optB88-vdW": -0.1, "RPBE": 0.01, "range": "0.20 eV, 178% of their mean size (0.09 eV without RPBE)", "signs": "too near zero to tell"}, "rates": {"about": "By transition-state theory, at kT/h over the highest in free energy of the top and the two sides, with no tunnelling, diffusion or count of equivalent paths. Where two fragments meet, a constant is per site, and is to be multiplied by both coverages. The adsorbate's atoms vibrate harmonically on a rigid slab, with imaginary modes and those under 50 cm⁻¹ raised to that, which understates the entropy of what is loosely bound.", "°C": [200, 300, 400], "forward": {"rev-vdW-DF2_zero_point_change_to_the_top_eV": 0.0, "rev-vdW-DF2_prefactor_over_the_top_at_300_°C_per_s": "6.3e+12", "log10_rate_constant_per_s": {"rev-vdW-DF2": [10.2, 10.7, 11.0], "r²SCAN+rVV10": [9.6, 10.2, 10.6], "optB88-vdW": [10.0, 10.6, 10.9], "RPBE": [8.6, 9.4, 9.9], "range": [1.6, 1.3, 1.1], "range_without_RPBE": [0.6, 0.5, 0.4]}}, "backward": {"rev-vdW-DF2_zero_point_change_to_the_top_eV": 0.01, "rev-vdW-DF2_prefactor_over_the_top_at_300_°C_per_s": "7.2e+12", "log10_rate_constant_per_s": {"rev-vdW-DF2": [8.5, 9.3, 9.8], "r²SCAN+rVV10": [7.6, 8.5, 9.2], "optB88-vdW": [9.0, 9.7, 10.2], "RPBE": [8.7, 9.4, 10.0], "range": [1.4, 1.2, 1.0], "range_without_RPBE": [1.4, 1.2, 1.0]}}}, "in_rev-vdW-DF2": {"apart": {"Ru(CH2CHCH)*": "Ru to 4 Ru; C to 3 Ru; H to 1 Ru; C to 1 Ru", "Ru*": "Ru to 3 Ru", "CH2CHCH*": "C to 3 Ru; C to 1 Ru; C to 2 Ru; H to 1 Ru"}, "along_the_path": {"before": {"eV_against_the_top_on_the_structures_mesh": -0.22, "parting_Ru1–C2_Å": 2.07, "bonded": "Ru to 3 Ru; C to 1 Ru (×2); C to 2 Ru; H to 1 Ru"}, "top": {"eV_against_the_top_on_the_structures_mesh": 0.0, "parting_Ru1–C2_Å": 2.64, "bonded": "Ru to 3 Ru; C to 1 Ru (×2); C to 2 Ru; H to 1 Ru"}, "after": {"eV_against_the_top_on_the_structures_mesh": -0.12, "parting_Ru1–C2_Å": 3.21, "bonded": "Ru to 3 Ru; C to 3 Ru (×2); C to 1 Ru; H to 1 Ru"}}, "at_the_top": {"bonds_to_the_slab_Å": {"Ru1–Ru(s)": [2.37, 2.38, 2.45], "C2–Ru(s)": [2.04], "C4–Ru(s)": [2.23], "C6–Ru(s)": [2.27, 2.31], "H8–Ru(s)": [1.95]}, "own_bonds_Å": {"C2–H3": 1.1, "C2–C4": 1.43, "C4–H5": 1.1, "C4–C6": 1.45, "C6–H7": 1.1, "C6–H8": 1.15}, "bader_charge_e": -0.54, "bader_charges_e": {"Ru1": 0.02, "C2": -0.34, "H3": 0.04, "C4": -0.1, "H5": 0.05, "C6": -0.26, "H7": 0.04, "H8": 0.01}, "work_function_eV": {"clean": 5.3, "with_it": 4.39}, "d_band_centre_of_the_bonded_atoms_when_clean_eV": -1.46, "largest_move_of_a_slab_atom_Å": 0.14, "wavenumbers_cm-1": "142i 104 115 127 207 216 323 396 463 573 675 706 849 945 1004 1070 1119 1198 1326 1358 2374 2927 2940 3028", "structure_Å": "Ru1 0.00 0.00 1.78; C2 0.00 2.64 1.84; H3 -0.92 2.86 2.41; C4 1.15 3.41 2.22; H5 1.04 4.22 2.94; C6 2.49 3.02 1.82; H7 3.31 3.55 2.34; H8 2.67 1.88 1.94; Ru(s) -1.44 -0.80 0.08; Ru(s) 1.47 -0.80 0.08; Ru(s) -0.01 1.71 0.03; Ru(s) 1.39 3.95 0.07; Ru(s) 2.79 1.61 0.01"}}, "run_times": ["a search for a fragment's poses with the learned potential PET-MAD (72 atoms): 477 s on 16 vCPUs (AMD EPYC).", "a search for a step's saddles with the learned potential PET-MAD (72 atoms): 782 s on 16 vCPUs (AMD EPYC).", "rev-vdW-DF2 search for a saddle and its ends in our DFT code, with the learned potential PET-MAD choosing the steps, 2 runs (72 atoms): 257 to 581 s each on 16 vCPUs (AMD EPYC).", "rev-vdW-DF2 relaxation of a slab in our DFT code (64 atoms): 29 s on 16 vCPUs (AMD EPYC).", "rev-vdW-DF2 single point on a slab in our DFT code, with a search for lower electronic states, 3 runs (64 to 72 atoms): 16 to 1,341 s each on 16 vCPUs (AMD EPYC, Intel Xeon).", "r²SCAN+rVV10 single point on a slab in our DFT code, with a search for lower electronic states, 2 runs (64 to 72 atoms): 130 to 152 s each on 16 vCPUs (AMD EPYC).", "optB88-vdW single point on a slab in our DFT code, with a search for lower electronic states, 2 runs (64 to 72 atoms): 32 to 43 s each on 16 vCPUs (AMD EPYC).", "RPBE single point on a slab in our DFT code, with a search for lower electronic states, 2 runs (64 to 72 atoms): 24 to 76 s each on 16 vCPUs (AMD EPYC, Intel Xeon).", "searches for saddles and their ends with a learned potential, and not DFT (72 atoms): 19 s on one shared H100.", "rev-vdW-DF2 force constants of an adsorbate by finite differences in our DFT code, 2 runs (72 atoms): 460 to 636 s each on 16 vCPUs (Intel Xeon)."]}